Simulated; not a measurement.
{"formula": "Mn2Co5GeB2", "space_group": "P4/mbm", "property": "Bader charges", "method": {"name": "r²SCAN, with Bader's analysis of the density", "program": "our DFT code", "known_error": "In our tests on over 100 crystals, our DFT code's and VASP's mean charges of an element differed by 0.01 e in the median, and by about 0.3 e at most, in perchlorates, where our DFT code's match a calculation with all the electrons."}, "notes": ["A Bader charge is not an oxidation state: in a salt it's usually smaller, and in an alloy it also counts how the atoms share the space.", "Our own script averages the atoms' charges, and gives any maximum of the density on a bond between two like atoms of a non-metal or metalloid to those atoms.", "Electrons between the atoms, as in an electride, count as an atom's unless the density has a maximum there.", "The remaining notes are on the crystal's structure and ground state.", "r²SCAN puts the magnetic metals Cr, Fe and Co too low in energy beside many of their compounds, so one that has been made can seem unstable, most of all where that element is among its competing phases.", "r²SCAN can give a metal moments that are too large, or that the real one lacks, and can choose the wrong order."], "structure": {"cell": {"a": 8.479, "c": 2.825}, "sites": [["Mn", "4g", 0.1755, 0.6755, 0], ["Co", "2c", 0, 0.5, 0.5], ["Co", "8j", 0.0694, 0.2167, 0.5], ["Ge", "2a", 0, 0, 0], ["B", "4g", 0.3768, 0.8768, 0]], "relaxed_in": "r²SCAN", "starting_structure": "a calculated one from the Alexandria database"}, "values": {"mean_charges_e": {"Mn": 0.82, "Co": -0.16, "Ge": 0.01, "B": -0.41}, "mean_basin_volumes_Å3": {"Mn": 10.1, "Co": 10.7, "Ge": 12.7, "B": 7.5}}, "ground_state": {"method": "r²SCAN", "program": "our DFT code", "energy_above_hull_meV_per_atom": 21, "magnetic_order": "ferromagnetic"}, "run_times": {"this_property": ["Our DFT code, r²SCAN single point with Bader charges (20 atoms, 450 k-points, spin-polarised): 47 s on 16 vCPUs (AMD EPYC)."]}}